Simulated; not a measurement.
{"formula": "Ca5RhPd2", "space_group": "Pbam", "property": "optical response and colour of a metal", "method": {"name": "r²SCAN", "program": "dft", "known_error": "In our tests on 21 metals, its reflectance near 633 nm missed the measured one by 4 percentage points in the median, but by 19 to 28 in copper, TiN and AuAl₂, and in an earlier test by 38 in VN."}, "notes": ["The spectrum is that of independent particles, without local fields or spin–orbit coupling. The free electrons' damping isn't calculated, but taken as 0.1 eV. The transitions between bands are smeared by 0.1 eV, and their lifetimes, which would smooth peaks and dips, are left out.", "A reflectance is a flat surface's at normal incidence, and the colour is that of its mirror reflection in daylight. They and ε are means over polarisations. The film is free-standing and has that mean ε, and the sunlight is AM1.5G. The sphere is far smaller than the wavelength, and a value for a range is a mean over photon energy.", "The lowest plasmon is taken as the first energy at which ε₁ rises through zero with an ε₂ under 2, or under 5 if that zero is sharp. The strongest peak of energy loss can lie far higher. Over 8 eV ε₁ often grazes zero, so the plasmon can be many eV wide, and another zero could have counted. Its energy hasn't been tested against measurement."], "structure": {"cell": {"a": 7.584, "b": 12.112, "c": 4.474}, "sites": [["Ca", "2a", 0, 0, 0], ["Ca", "4g", 0.1572, 0.2954, 0], ["Ca", "4h", 0.1784, 0.584, 0.5], ["Rh", "2c", 0, 0.5, 0], ["Pd", "4h", 0.0591, 0.8373, 0.5]], "relaxed_in": "r²SCAN", "starting_structure": "a calculated one from the Alexandria database"}, "values": {"unscreened_plasma_energy_of_free_electrons_eV": 2.77, "least_unscreened_plasma_energy_over_polarisations_eV": 2.58, "polarisation_of_plasmon_and_onset": "along a", "lowest_plasmon_eV": 9.41, "interband_onset_eV": null, "reflectance_percent": {"450 nm": 48, "550 nm": 51, "633 nm": 53, "650 nm": 54}, "permittivity_at_633_nm": {"ε1": -3.6, "ε2": 13}, "interband_ε2": {"0.5 eV": 56, "0.75 eV": 37, "1 eV": 28, "1.25 eV": 18, "1.5 eV": 19, "2 eV": 12, "3 eV": 7.0, "5 eV": 3.3}, "plasmonic_quality_−ε1/ε2_at_633_nm": 0.28, "colour_CIELAB": {"L*": 77, "a*": 1, "b*": 3, "C*": 3}, "sunlight_absorbed_by_an_opaque_piece_percent": 44, "daylight_through_a_10_nm_film_percent": 37, "width_of_hyperbolic_range_eV": 0.0, "absorption_of_a_small_sphere_in_water_um2_per_um3": {"400 to 700 nm": 28, "700 to 1350 nm": 7.7}, "mean_interband_ε2_from_800_to_2500_nm": 29}, "ground_state": {"method": "r²SCAN", "program": "dft", "energy_above_hull_meV_per_atom": 60, "magnetic_order": "none"}, "notes_on_the_results": {"notes": ["The free electrons' plasma energy is 2.77 eV (2.9 along a, 2.6 along b and 2.8 along c). The plasmon is given for light polarised along a, where the crystal conducts best. With the transitions between bands, the lowest plasmon lies at 9.41 eV, where that polarisation's ε₁ rises through zero and ε₂, with the free electrons' part, is 0.60.", "For light polarised along a, the ε₂ of the transitions between bands is already over 1 at 0.3 eV, the lowest energy that is looked at, so no onset is given. A clear window, in which it stays under 1 just above the plasmon, is looked for only where the plasmon lies under 5 eV.", "At 633 nm, by axis, ε is −6.1 + 12i along a, −3.8 + 14i along b and −0.90 + 12i along c. Depending on the polarisation, it reflects 58% along a, 54% along b and 47% along c, a contrast of 11 points.", "The absorption of a small sphere of it in water has no strong, clear peak between 0.5 and 5 eV, but rises to 111 μm² per μm³ by 5 eV. The sphere's plasmon needs ε₁ near −3.5 and a small ε₂.", "From 0.50 eV to 0.73 eV, ε₁ is negative for one polarisation and positive for another. But to count as hyperbolic it has to be larger in size than ε₂ in both, and no such range is 0.05 eV wide. Within that stretch it comes nearest at 0.59 eV, where ε is −22 + 55i along a, 2.1 + 53i along b and −26 + 49i along c."]}, "run_times": {"this_property": ["r²SCAN single point with independent-particle optics (16 atoms, 144 k-points, 72-point k-mesh for the optics, 298 bands, k·p interpolation between the k-points): 12 min on 4 vCPUs (Intel Xeon)."]}}